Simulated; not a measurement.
{"fragment": "SiClF3", "formula": "SiClF3", "face": "tetragonal WSi₂(112)", "about": "Part of a network of reactions for the thermal atomic layer deposition of WSi2 on itself. The slab was cut from the crystal at rev-vdW-DF2's lattice (a = 3.226, c = 7.858 Å), and is 8.4 Å thick, with its lowest 57% of atoms held and Si outermost. In rev-vdW-DF2 it had the lowest surface energy of 19 endings of 9 low-index faces that aren't polar, each in its smallest cell, at chemical potentials midway between those of the film's equilibria with its two neighbouring solids. In rev-vdW-DF2's tests of this slab with Cl, CO and an adatom, a finer k-mesh than the energies' moved an energy of adsorption by up to 0.005 eV (0.3%), a wider cell (where the site was the same) by 0.04 eV (2.4%), and more held layers by 0.09 eV (5.5%), where the percentages are of those energies' mean size. Its outer atoms shift off their symmetric places, in patterns that lie within 0.02 eV a cell of one another. The film is taken to be this form of the crystal, though it may grow in another, or be amorphous.", "method": "Plane-wave PAW DFT. rev-vdW-DF2 made the structures and vibrations, from starts that learned potentials proposed, and r²SCAN+rVV10, optB88-vdW and RPBE are single points on those structures. optB88-vdW is close kin to rev-vdW-DF2, so their agreement shows little, and RPBE has no dispersion, so it binds large fragments too weakly. A star marks what is adsorbed. Each fragment is alone in its cell on a clean face, where a film that grows is crowded and rough. Energies are electronic, with no zero-point energy unless they say so. The slab is W24Si60, with its lowest 48 atoms held, in a cell of 1.24 nm² by 27.5 Å, with a dipole correction. Its k-mesh is 2×2 shifted for structures and 3×3 for energies, which are extrapolated from a Gaussian smearing of 0.2 eV. Each energy had a search for lower electronic states. rev-vdW-DF2's also tested for a magnet, and the other methods have spin only where it found one. Free molecules and solids were relaxed in rev-vdW-DF2 too, in cells and meshes of their own, and each method has one cutoff for them and the slab. Atoms count as bonded within 1.22 times the sum of their covalent radii plus 0.1 Å, and hollows of different stacking aren't told apart. Wavenumbers are with the slab held still, so by the reduced mass the stretch of a bond to one of its atoms is too low, by up to about half where that atom is much the lighter.", "search": "The learned potential PET-MAD relaxed 112 starts, which were made by bringing the free molecule down onto the face, so a form that lies behind a barrier isn't among them. It then tried 96 changes to the lowest. Another learned potential relaxed 144 more starts. DFT relaxed 5 of the proposed structures.", "known_errors": ["Against 9 binding energies of H, O and small molecules on Ru, Rh and Ir, derived from measurements, the mean absolute error was 0.33 eV (29% of the mean size) in rev-vdW-DF2, 0.49 (43%) in r²SCAN+rVV10, 0.33 (29%) in optB88-vdW and 0.29 (25%) in RPBE. In rev-vdW-DF2, all of them were too strong. RPBE's error is mostly that of NH₃ and two alkanes, which it binds too weakly or not at all. In rev-vdW-DF2, 7 differences between them of over 0.2 eV (0.61 on average) were 25% off, and 100% had the right sign. So rev-vdW-DF2 missed our pass mark (0.2 eV and 25%, with differences under 50% off and 85% right in sign). Trends between faces are barely tested. No measured case had a halogen, a precursor or a large ligand, or was on Mo or a compound.", "A random 75 early fragments were searched again, about three times as hard and from another seed. In rev-vdW-DF2 that found a state over 0.1 eV lower (3% of a mean formation energy) in 6 of them, by at most 0.8 eV. The larger ones among them had had about 50 to 65 starts on PET-MAD, where later ones have 112."], "adsorption_energy_eV": {"reaction": "SiClF3(g) → SiClF3*", "rev-vdW-DF2": -0.28, "r²SCAN+rVV10": -0.31, "optB88-vdW": -0.36, "RPBE": 0.12, "range": "0.48 eV, 179% of their mean size (0.08 eV without RPBE)", "signs": "differ, but only by RPBE's"}, "formation_energy_eV": {"reaction": "3 HF(g) + SiH4(g) + HCl(g) → SiClF3* + 4 H2(g)", "rev-vdW-DF2": -4.92, "r²SCAN+rVV10": -5.29, "optB88-vdW": -5.18, "RPBE": -4.04, "range": "1.25 eV, 26% of their mean size (0.37 eV without RPBE)", "signs": "agree"}, "desorption": {"about": "Whole, by detailed balance with an ideal gas, assuming that every collision sticks with no barrier, on 15 sites a nm². It may react sooner. The adsorbate's atoms vibrate harmonically on a rigid slab, with imaginary modes and those under 50 cm⁻¹ raised to that, which understates the entropy of what is loosely bound.", "°C": [200, 300, 400], "rev-vdW-DF2_zero_point_change_on_adsorbing_eV": 0.02, "free_energy_of_adsorption_at_10_Pa_eV": {"rev-vdW-DF2": [0.88, 1.11, 1.33], "r²SCAN+rVV10": [0.85, 1.07, 1.3], "optB88-vdW": [0.8, 1.03, 1.25]}, "log10_rate_constant_per_s": {"rev-vdW-DF2": [13.3, 13.6, 13.8], "r²SCAN+rVV10": [12.9, 13.3, 13.5], "optB88-vdW": [12.4, 12.9, 13.2], "range": [0.9, 0.7, 0.6]}, "unbound_at_this_structure_or_too_weakly_bound_for_a_rate_in": ["RPBE"]}, "in_rev-vdW-DF2": {"bonded": "no bond to the slab", "bonds_to_the_slab_Å": "none, and the nearest contact is 3.44 Å", "own_bonds_Å": {"F1–Si2": 1.58, "Si2–F3": 1.58, "Si2–F4": 1.58, "Si2–Cl5": 2.02}, "bader_charge_e": -0.05, "bader_charges_e": {"F1": -0.83, "Si2": 3.22, "F3": -0.85, "F4": -0.84, "Cl5": -0.75}, "work_function_eV": {"clean": 4.63, "with_it": 4.67}, "largest_move_of_a_slab_atom_Å": 0.02, "wavenumbers_cm-1": "11 14 18 33 36 42 207 208 318 327 329 558 831 953 960", "poses_and_their_eV_above_it_on_the_structures_mesh": [["no bond to the slab", 0.0], ["no bond to the slab", 0.05]], "structure_Å": "F1 0.00 0.00 5.21; Si2 -0.12 -0.22 3.65; F3 1.31 0.00 3.01; F4 -0.56 -1.72 3.40; Cl5 -1.47 1.05 2.87"}, "run_times": ["a search for a fragment's poses with the learned potential PET-MAD (89 atoms): 953 s on 16 vCPUs (AMD EPYC).", "relaxations with a learned potential, and not DFT (89 atoms): 16 s on one shared H100.", "rev-vdW-DF2 relaxation of a slab, 6 runs (84 to 89 atoms): 26 to 354 s each on 16 vCPUs (AMD EPYC).", "rev-vdW-DF2 single point on a slab, with a search for lower electronic states, 3 runs (84 to 89 atoms): 15 to 378 s each on 16 vCPUs (AMD EPYC).", "r²SCAN+rVV10 single point on a slab, with a search for lower electronic states, 2 runs (84 to 89 atoms): 90 to 185 s each on 16 vCPUs (AMD EPYC).", "optB88-vdW single point on a slab, with a search for lower electronic states, 2 runs (84 to 89 atoms): 30 to 57 s each on 16 vCPUs (AMD EPYC).", "RPBE single point on a slab, with a search for lower electronic states, 2 runs (84 to 89 atoms): 39 to 59 s each on 16 vCPUs (AMD EPYC, Intel Xeon).", "rev-vdW-DF2 force constants of an adsorbate by finite differences in the DFT code (89 atoms): 526 s on 16 vCPUs (AMD EPYC)."]}